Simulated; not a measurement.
{"formula": "Fe3Ga2", "space_group": "R-3m", "property": "phonon-limited electrical resistivity", "method": {"name": "Harmonic phonons and their coupling to each spin's electrons by linear response in PBEsol, without spin–orbit coupling, and then the Boltzmann equation with the spins held in the ground state's order, whose result our own script scales to the converged plasma energies", "program": "dft", "known_error": "It leaves out magnons and disorder of the spins, and in our tests it gave 0.24 to 0.79 times the measured resistivities of seven magnets that are ordered at 300 K, and Fe's current a polarisation of 21%, against 77% measured in a film (arXiv:2412.20531)."}, "notes": ["The mesh of phonons stands for a supercell 13 Å wide.", "The resistivity that is given without an axis is the inverse of the conductivity's mean over directions, any mean free path is a mean too, and each plasma energy a root mean square.", "Magnons and disorder of the spins are left out. They add to the resistivity and mix the two spins' currents, the more so the nearer the ordering temperature is, which isn't calculated here.", "A magnet's phonons are interpolated plainly, with no correction from the mesh for the Fermi surface, which can put λ a fifth or more off.", "These numbers are for spins that are held in order, which can itself make directions differ. If the real crystal orders only below 300 K, or not at all, then at 300 K its current isn't polarised, and any disordered moments may scatter more than the phonons do.", "It's in PBEsol since we don't run r²SCAN's linear response on magnets.", "The remaining notes are on the crystal's structure and ground state.", "r²SCAN puts the magnetic metals Cr, Fe and Co too low in energy beside many of their compounds, so one that has been made can seem unstable, most of all where that element is among its competing phases.", "r²SCAN can give a metal moments that are too large, or that the real one lacks, and can choose the wrong order."], "caution": "Some of these results are doubtful; see the notes after them.", "structure": {"cell": {"a": 5.002, "c": 18.969}, "sites": [["Fe", "18h", 0.1651, 0.8349, 0.4435], ["Ga", "6c", 0, 0, 0.1039], ["Ga", "6c", 0, 0, 0.3317]], "relaxed_in": "r²SCAN", "starting_structure": "a calculated one, made by putting other elements into a structure from the Materials Project or the Crystallography Open Database and relaxing it with the learned potential PET-OMat"}, "values": {"resistivity_300K_microohm_cm": 31, "resistivity_by_axis_300K_microohm_cm": {"a": 37, "c": 24}, "current_weighted_mean_free_path_300K_nm": 12, "currents_spin_polarisation_towards_the_majority_percent": 81, "largest_size_of_that_polarisation_along_any_direction_percent": 88, "carriers_by_spin": {"majority": {"plasma_energy_eV": 2.3, "states_at_fermi_level_per_eV_per_atom": 0.16, "electron_phonon_coupling_lambda": 0.16, "transport_electron_phonon_coupling": 0.17}, "minority": {"plasma_energy_eV": 1.6, "states_at_fermi_level_per_eV_per_atom": 0.41, "electron_phonon_coupling_lambda": 0.71, "transport_electron_phonon_coupling": 0.73}}}, "ground_state": {"method": "r²SCAN", "program": "dft", "energy_above_hull_meV_per_atom": 64, "magnetic_order": "ferromagnetic"}, "notes_on_the_results": {"notes": ["The values aren't for the structure given, but for the one to which it relaxes again in PBEsol, where its volume is 5.2% smaller. The moments within its atoms' spheres are 23% below the ground state's, and its net moment is 5.42 μB per formula unit, against the ground state's 6.53.", "The current is shared between the spins by Ziman's formula, as if only phonons scattered, and no collision flipped a spin. Its polarisation is then +81% in the mean over directions, and runs from +75% to +88% with the direction.", "Any mean free path isn't scaled to the converged plasma energies, and its convergence wasn't checked. With an eighth of the points on the mesh for the Fermi surface, the resistivity differs by up to 1%. For any spin that carries much of the current, the full mesh's density of states is within 3% of the converged one. The phonons' own mesh wasn't refined. At q = (0, 0, 1.5) and q = (0.5, 0, 0.5) in the reciprocal axes of the cell that is given, where a distortion would double the primitive cell, the phonons are merely interpolated, so an instability there could be missed.", "The remaining notes are on the crystal's structure and ground state.", "Another structure of this formula, one from Alexandria in space group R-3m too but with its atoms arranged differently, lies 15 meV per atom below the crystal."]}, "run_times": {"this_property": ["PBEsol single point, 2 runs (10 atoms, spin-polarised): 9 s (108 k-points) and 27 s (700 k-points) on 4 vCPUs (Intel Xeon).", "PBEsol relaxation (10 atoms, 320 k-points, spin-polarised, 6 steps): 11 s on 16 vCPUs (Intel Xeon).", "PBEsol DFPT electron–phonon coupling with its ground state and Boltzmann resistivity (10 atoms, 432 k-points, 16-point q-mesh, 8,192-point fine k- and q-mesh, spin-polarised): 71 min on 60 vCPUs (Intel Xeon).", "Together these used 71 vCPU-hours."]}}